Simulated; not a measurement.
{"formula": "BaCu2ZrSe4", "space_group": "I222", "property": "lattice thermal conductivity", "of": {"temperature_K": 300}, "method": {"name": "harmonic phonons by finite displacements in r²SCAN+rVV10", "program": "Our DFT code for the forces and phonopy 4.13 for the interpolation, with our own scripts for the force constants and sums", "known_error": "In our tests of r²SCAN, 11 of 136 crystals with a measured structure had an imaginary mode, and in 7 crystals whose lowest mode was at 20i to 73i cm⁻¹, VASP's lay within 9 cm⁻¹ of it."}, "notes": ["Wavevectors q are in the reciprocal axes of the conventional cell.", "The remaining notes are on the crystal's structure and ground state.", "r²SCAN+rVV10 puts Cu's and Ag's filled d levels too high, so such a compound's gap is typically 0.6 to 1.1 eV too narrow, and can close."], "caution": "Some of these results are doubtful; see the notes after them.", "structure": {"cell": {"a": 6.406, "b": 7.742, "c": 8.536}, "sites": [["Ba", "2a", 0, 0, 0], ["Cu", "4j", 0, 0.5, 0.1436], ["Zr", "2c", 0, 0, 0.5], ["Se", "8k", 0.2242, 0.1869, 0.3208]], "relaxed_in": "r²SCAN+rVV10", "starting_structure": "a calculated one from the Alexandria database"}, "values": {"conductivity_W_per_m_K": null}, "ground_state": {"method": "r²SCAN+rVV10", "program": "our DFT code", "energy_above_hull_meV_per_atom": 136, "magnetic_order": "none"}, "notes_on_the_results": {"notes": ["No conductivity was calculated, since the Boltzmann equation needs every phonon to be real.", "There are imaginary modes at 5 of the 5 wavevectors that were calculated. The lowest calculated mode is 24i cm⁻¹ at the zone-boundary point q = (0, 0, 1). It has 94% of its kinetic energy on Cu. Cu moves furthest. So the crystal would probably distort at 0 K, unless zero-point motion prevents it. Heat can make such a structure stable, which harmonic phonons can't show.", "The remaining notes are on the crystal's structure and ground state.", "The crystal lies 136 meV per atom above another structure of this formula, one from our own calculations in space group C2/m."]}, "run_times": {"this_property": ["Our DFT code, r²SCAN+rVV10 single point (8 atoms, 128 k-points): 35 s on 4 vCPUs (Intel Xeon).", "Our DFT code, r²SCAN+rVV10 single point, 57 runs: from 7 s (8 atoms, 128 k-points) to 38 s (16 atoms, 64 k-points) on 16 vCPUs, summing to 14 min.", "Our DFT code, r²SCAN DFPT permittivity and Born charges with their ground state (8 atoms, 96 k-points, further k-points of its own for the field's response): 26 s on 16 vCPUs (AMD EPYC).", "phonopy, phonon spectrum and thermal properties from given force constants (8 atoms): 2 s on 4 vCPUs (AMD EPYC).", "phonopy, phonon density of states from given force constants (8 atoms): 2 s on 4 vCPUs (AMD EPYC).", "Together these used 3.8 vCPU-hours."]}}